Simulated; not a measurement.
{"formula": "MnPt4", "space_group": "I4/m", "property": "relaxed structure and formation energy", "method": {"name": "r²SCAN", "program": "our DFT code", "known_error": "On magnetic metals in our tests, it missed measured formation enthalpies by 0.08 eV per atom and volumes by 2% on average. Its competing phases and elements may have used one too. Put on one zero, their energies agreed within 0.13 meV per atom in nine of ten, but about one magnetic run in fifty ended in another state."}, "notes": ["A learned potential took the relaxation's first steps, and DFT finished it. No distortion of lower symmetry was looked for, except any that an order of spins or orbitals brings, so the crystal may be unstable against one.", "The values with spin–orbit coupling rest on a further run, with no atom moved and the spins started along c. All the others leave it out. In our tests on six compounds, our DFT code and VASP differed by 0.01 eV per atom on average in the coupling's effect on the formation energy.", "The hull is built from a list of measured and predicted phases of these elements, in the same method. Most of those were relaxed by a learned potential and then loosely by DFT, which in a few left the potential's cell as it was.", "In our tests the cohesive energies of 22 transition metals missed by 0.4 eV per atom on average, and a compound carries its elements' errors in proportion.", "The states at the Fermi level are averaged over about 0.1 eV.", "The formation energy is relative to antiferromagnetic δ-Mn (lower in r²SCAN than its usual form) and fcc Pt.", "Our list of phases has no other structure of this formula, so none was compared.", "r²SCAN can give a metal moments that are too large, or that the real one lacks, and can choose the wrong order."], "values": {"formation_energy_eV_per_atom": -0.352, "energy_above_hull_meV_per_atom": 68, "cohesive_energy_eV_per_atom": 5.54, "band_gap_eV": 0.0, "states_at_fermi_level_per_eV_per_atom": 1.09, "unenhanced_sommerfeld_coefficient_mJ_per_K2_per_mol_of_atoms": 2.57, "density_g_per_cm3": 18.35, "volume_Å3_per_atom": 15.12, "magnetic_order": "antiferromagnetic", "kind_of_order_is_decided_in_this_method": true, "net_moment_μB_per_formula_unit": 0.0, "formation_energy_with_spin_orbit_eV_per_atom": -0.341, "band_gap_with_spin_orbit_eV": 0.0, "states_at_fermi_level_with_spin_orbit_per_eV_per_atom": 0.99, "dimensions_of_bonding": 3, "is_polar": false, "nearest_neighbours_Å": {"Pt–Pt": 2.74, "Mn–Pt": 2.75}, "neighbours": {"Mn": "12 Pt (4 at 2.75 and 8 at 2.78 Å) [cuboctahedron]", "Pt": "9 Pt (2 at 2.74 and 7 at 2.79 Å) and 3 Mn (1 at 2.75 and 2 at 2.78 Å) [cuboctahedron]"}, "shortest_distances_of_other_pairs_Å": {"Mn–Mn": 3.93}, "lowest_mixture_of_other_formulas": [{"formula": "MnPt5", "space_group": "Cmmm", "share_of_atoms": 0.6, "formation_energy_eV_per_atom": -0.357, "structure_is_from": "Alexandria"}, {"formula": "MnPt3", "space_group": "Pm-3m", "share_of_atoms": 0.4, "formation_energy_eV_per_atom": -0.515, "structure_is_from": "the Materials Project"}], "energy_above_that_mixture_meV_per_atom": 68}, "structure": {"cell": {"a": 6.203, "c": 3.928}, "sites": [["Mn", "2a", 0, 0, 0], ["Pt", "8h", 0.1995, 0.3953, 0]], "relaxed_in": "r²SCAN", "before_relaxation": {"source": "a calculated one from the Alexandria database", "space_group": "I4/m", "cell": {"a": 6.231, "c": 3.968}, "sites": [["Mn", "2a", 0, 0, 0], ["Pt", "8h", 0.2004, 0.3973, 0]]}}, "run_times": {"relaxation_and_ground_state": ["The learned potential PET-OMat, first guess at the structure, which DFT may not use (5 atoms): 7 s on 4 vCPUs (AMD EPYC).", "Our DFT code, r²SCAN single point, 11 runs (spin-polarised): from 7 s (5 atoms, 640 k-points, light settings) to 64 s (10 atoms, 320 k-points, light settings) on 4 vCPUs, summing to 4.6 min.", "Our DFT code, r²SCAN single point (10 atoms, 384 k-points, spin-polarised, light settings): 18 s on 16 vCPUs (AMD EPYC).", "Our DFT code, r²SCAN relaxation, 2 runs (spin-polarised): 9 s (5 atoms, 500 k-points, 5 steps) and 16 s (10 atoms, 648 k-points, 4 steps) on 16 vCPUs.", "Our DFT code, r²SCAN relaxation (10 atoms, 288 k-points, spin-polarised, 5 steps): 52 s on 4 vCPUs (Intel Xeon 6975P-C).", "Our DFT code, r²SCAN single point (5 atoms, 640 k-points, spin-polarised, light settings): 38 s on 4 vCPUs (Intel Xeon 6975P-C).", "Our DFT code, r²SCAN single point with band energies (10 atoms, 648 k-points, bands at 390 k-points, spin-polarised): 21 s on 16 vCPUs (AMD EPYC).", "Our DFT code, r²SCAN single point with density of states (10 atoms, 144 k-points, 1,152-point k-mesh for the density of states, spin-polarised): 3 s on one H100 GPU.", "Our DFT code, r²SCAN+SOC single point with density of states (10 atoms, 144 k-points, 1,152-point k-mesh for the density of states): 3.5 min on 16 vCPUs (AMD EPYC).", "Together these used 98 vCPU-minutes and 3 s of an H100."]}}